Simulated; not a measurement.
{"formula": "LaMgZn10", "space_group": "Pmmm", "property": "orbital make-up of the electronic states", "method": {"name": "r²SCAN, with Löwdin's projections of the states", "program": "our DFT code", "known_error": "In our tests on 61 crystals, our DFT code and VASP agreed within 0.05 eV on a centre and 1 point on a share nine times in ten, but another choice of orbitals often changes a share by 10 to 60% of itself, and typically moves a centre by 0.1 eV, or by 0.3 for an early metal's d and 0.7 for a metal's p."}, "notes": ["Our DFT code projects the states on free atoms' orbitals, made orthogonal by Löwdin's method, and our own script averages over energy, so counts and shares are approximate.", "A shell's centre is the mean energy of the middle 80% of its filled states, over all its element's atoms, and its marks are the means around their 10% and 90% points. Its count includes its share of the bonds, so a formally empty shell has one too.", "In our tests against measurement (in arXiv:1505.05245 and arXiv:2007.11150), r²SCAN put the d states of Zn and Cd 1.6 to 3.2 eV too high.", "Energies are from the Fermi level, and states are counted down to −12 eV, or −17 for La 5d and Zn 3d. A shell may have gaps between its marks, so its centre is a mean and needn't be a level. Weight in a distant band can pull a mark far out, and the centre too.", "Densities of states are of both spins, and are converged to about 5%, except beside narrow peaks and in dips. Those at the Fermi level are averaged over about 0.1 eV, so beside a steep edge they take in its tail.", "The d shell of La is wide enough to take in part of the neighbours' states, so its weight in the filled states and at the Fermi level can be too high.", "The f shell of La is empty in the free atom, so its count is mixed in from other states, and its weight in the filled states and at the Fermi level depends much on the projection."], "caution": "Some of these results are doubtful; see the notes after them.", "structure": {"cell": {"a": 4.253, "b": 5.174, "c": 9.249}, "sites": [["La", "1a", 0, 0, 0], ["Mg", "1g", 0, 0.5, 0.5], ["Zn", "1d", 0.5, 0, 0.5], ["Zn", "1f", 0.5, 0.5, 0], ["Zn", "2q", 0, 0, 0.3494], ["Zn", "2r", 0, 0.5, 0.1977], ["Zn", "4v", 0.5, 0.245, 0.2455]], "relaxed_in": "r²SCAN", "starting_structure": "a calculated one from the Alexandria database"}, "values": {"filled_shells": {"La 5d": {"electrons_per_atom": 3.3, "centre_eV": -2.04, "lower_mark_eV": -6.6, "upper_mark_eV": -0.3}, "La 4f": {"electrons_per_atom": 0.2, "centre_eV": -1.8, "lower_mark_eV": -6.3, "upper_mark_eV": -0.2}, "Zn 3d": {"electrons_per_atom": 10.0, "centre_eV": -7.77, "lower_mark_eV": -8.4, "upper_mark_eV": -7.2}}, "states_at_the_fermi_level_per_eV_per_atom": 0.26, "mean_states_per_eV_per_atom_in_ranges_from_the_fermi_level": {"−1.5 to 0 eV": 0.35, "−0.3 to 0 eV": 0.27, "0 to 0.3 eV": 0.26, "0 to 1.5 eV": 0.29}, "shares_at_the_fermi_level_percent": {"La 5d": 28, "La 4f": 2, "Zn 3d": 2, "the rest": 68}, "states_at_the_fermi_level_per_eV_per_atom_of_its_element": {"La 5d": 0.86, "La 4f": 0.075, "Zn 3d": 0.007}}, "ground_state": {"method": "r²SCAN", "program": "our DFT code", "energy_above_hull_meV_per_atom": 71, "magnetic_order": "none"}, "notes_on_the_results": {"notes": ["Within 1.5 eV of the Fermi level the density of states, per eV and atom and averaged over about 0.1 eV, is highest (0.43) at −0.70 eV. Within 1.5 eV of the Fermi level it is lowest (0.25) at +0.60 eV.", "The rest of the states lies in shells that aren't named, such as most elements' outer s, or in no orbital, as between the atoms. At the Fermi level it is so large that the named shells are a poor description. Most metals' empty p shells aren't projected on, so their neighbours' counts and shares take in part of that weight."]}, "run_times": {"this_property": ["Our DFT code, r²SCAN single point with density of states (12 atoms, 224 k-points, 1,456-point k-mesh for the density of states): 25 s on 16 vCPUs (AMD EPYC)."]}}